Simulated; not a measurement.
{"formula": "Y3Cu2Ga7", "space_group": "R-3m", "property": "orbital make-up of the electronic states", "method": {"name": "r²SCAN, with Löwdin's projections of the states", "program": "our DFT code", "known_error": "In our tests on 61 crystals, our DFT code and VASP agreed within 0.05 eV on a centre and 1 point on a share nine times in ten, but another choice of orbitals often changes a share by 10 to 60% of itself, and typically moves a centre by 0.1 eV, or by 0.3 for an early metal's d and 0.7 for a metal's p."}, "notes": ["Our DFT code projects the states on free atoms' orbitals, made orthogonal by Löwdin's method, and our own script averages over energy, so counts and shares are approximate.", "A shell's centre is the mean energy of the middle 80% of its filled states, over all its element's atoms, and its marks are the means around their 10% and 90% points. Its count includes its share of the bonds, so a formally empty shell has one too.", "Energies are from the Fermi level, and states are counted down to −12 eV, or −17 for Y 4d, Ga 4s and Ga 4p. A shell may have gaps between its marks, so its centre is a mean and needn't be a level. Weight in a distant band can pull a mark far out, and the centre too.", "Densities of states are of both spins, and are converged to about 5%, except beside narrow peaks and in dips. Those at the Fermi level are averaged over about 0.1 eV, so beside a steep edge they take in its tail.", "The rest of the states lies in shells that aren't named, such as most elements' outer s, or in no orbital, as between the atoms. Most metals' empty p shells aren't projected on, so their neighbours' counts and shares take in part of that weight.", "The d shell of Y is wide enough to take in part of the neighbours' states, so its weight in the filled states and at the Fermi level can be too high."], "caution": "The crystal's structure or ground state is in some doubt; see the notes after the results.", "values": {"filled_shells": {"Y 4d": {"electrons_per_atom": 2.2, "centre_eV": -2.21, "lower_mark_eV": -6.8, "upper_mark_eV": -0.3}, "Cu 3d": {"electrons_per_atom": 9.7, "centre_eV": -3.67, "lower_mark_eV": -4.5, "upper_mark_eV": -2.7}, "Ga 4s": {"electrons_per_atom": 1.0, "centre_eV": -6.9, "lower_mark_eV": -10.2, "upper_mark_eV": -2.3}, "Ga 4p": {"electrons_per_atom": 2.3, "centre_eV": -3.63, "lower_mark_eV": -8.5, "upper_mark_eV": -0.8}}, "states_at_the_fermi_level_per_eV_per_atom": 0.3, "mean_states_per_eV_per_atom_in_ranges_from_the_fermi_level": {"−1.5 to 0 eV": 0.42, "−0.3 to 0 eV": 0.39, "0 to 0.3 eV": 0.23, "0 to 1.5 eV": 0.32}, "shares_at_the_fermi_level_percent": {"Y 4d": 55, "Ga 4p": 32, "Ga 4s": 5, "Cu 3d": 3, "the rest": 5}, "states_at_the_fermi_level_per_eV_per_atom_of_its_element": {"Y 4d": 0.65, "Cu 3d": 0.057, "Ga 4s": 0.023, "Ga 4p": 0.16}}, "structure": {"cell": {"a": 5.416, "c": 25.092}, "sites": [["Y", "3a", 0, 0, 0], ["Y", "6c", 0, 0, 0.1418], ["Cu", "6c", 0, 0, 0.3367], ["Ga", "3b", 0, 0, 0.5], ["Ga", "18h", 0.1619, 0.8381, 0.2541]], "relaxed_in": "r²SCAN", "starting_structure": "a calculated one from the Alexandria database"}, "ground_state": {"method": "r²SCAN", "program": "our DFT code", "energy_above_hull_meV_per_atom": 85, "magnetic_order": "none"}, "notes_on_the_results": {"notes": ["Within 1.5 eV of the Fermi level the density of states, per eV and atom and averaged over about 0.1 eV, is highest (0.61) at +1.45 eV. Within 1.5 eV of the Fermi level it is lowest (0.22) at +0.35 eV.", "The remaining notes are on the crystal's structure and ground state.", "Another structure of this formula, one from Alexandria in space group Cmmm, lies 37 meV per atom below the crystal."]}, "run_times": {"this_property": ["Our DFT code, r²SCAN single point with density of states (12 atoms, 8×8×8 k-mesh, 14×14×14 k-mesh for the density of states): 23 s on 16 vCPUs (AMD EPYC)."]}}